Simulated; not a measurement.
{"formula": "C14H12ClIN2O4", "space_group": "P-1", "property": "relaxed structure and formation energy", "method": {"name": "r²SCAN+rVV10", "program": "dft", "known_error": "On molecular and organic crystals with hydrogen in our tests, none with a Hubbard U, it put 14 formation energies 0.1 eV per atom below their measured enthalpies, and made volumes 5% too small, on average. Its competing phases and elements may have used any of our builds. Put on one zero, their energies agreed within 0.13 meV per atom in nine of ten, but about one magnetic run in fifty ended in another state."}, "notes": ["The values with spin–orbit coupling rest on a further run, with no atom moved. All the others leave it out.", "The hull is built from a list of measured and predicted phases of these elements, in the same method. Most of those were relaxed by a learned potential and then loosely by DFT, which in a few left the potential's cell as it was.", "The formation energy leaves out zero-point energy, which matters with so much hydrogen.", "The cohesive energy is relative to free atoms, and not to free molecules.", "An organic compound can lie far above the hull and still keep, since its bonds change only over high barriers.", "The groups are judged by their atoms' distances, and leave out bonds to metals.", "A label such as C1 counts that element's sites, in the structure's order.", "The formation energy is relative to graphite, H₂ molecules, O₂ molecules, N₂ molecules, solid I₂ and Cl₂ molecules.", "Our list of phases has no other structure of this formula, so none was compared.", "In a crystal of molecules, the gap in r²SCAN+rVV10 was typically 35 to 45% narrower than by G₀W₀ in our tests."], "structure": {"cell": {"a": 8.235, "b": 9.741, "c": 10.078, "alpha": 111.16, "beta": 97.46, "gamma": 93.69}, "sites": [["C", "2i", -0.0004, 0.2768, 0.4454], ["C", "2i", 0.0176, 0.6876, 0.6797], ["C", "2i", 0.0977, 0.4097, 0.2826], ["C", "2i", 0.1356, 0.3182, 0.5675], ["C", "2i", 0.1477, 0.8083, 0.5687], ["C", "2i", 0.1703, 0.4872, 0.1025], ["C", "2i", 0.233, 0.1249, 0.8654], ["C", "2i", 0.3075, 0.9179, 0.1113], ["C", "2i", 0.3107, 0.0679, 0.1925], ["C", "2i", 0.3906, 0.0584, 0.8441], ["C", "2i", 0.3946, 0.9085, 0.7622], ["C", "2i", 0.422, 0.3648, 0.6398], ["C", "2i", 0.4555, 0.8575, 0.0954], ["C", "2i", 0.4605, 0.1558, 0.2568], ["H", "2i", 0.1409, 0.6001, 0.1532], ["H", "2i", 0.1266, 0.0402, 0.8271], ["H", "2i", 0.1431, 0.4494, -0.0143], ["H", "2i", 0.1925, 0.8471, 0.059], ["H", "2i", 0.2347, 0.1889, 0.9795], ["H", "2i", 0.196, 0.116, 0.206], ["H", "2i", 0.2158, 0.2012, 0.8088], ["H", "2i", 0.2996, 0.4822, 0.1376], ["H", "2i", 0.4066, 0.473, 0.7177], ["H", "2i", 0.4328, 0.2857, 0.6933], ["H", "2i", 0.4652, 0.2726, 0.3214], ["H", "2i", 0.4704, 0.6279, 0.4102], ["O", "2i", 0.0675, 0.3879, 0.1425], ["O", "2i", 0.1161, 0.3494, 0.692], ["O", "2i", 0.2073, 0.4977, 0.3691], ["O", "2i", 0.2824, 0.315, 0.5252], ["N", "2i", 0.1632, 0.746, 0.7635], ["N", "2i", 0.2406, 0.8186, 0.6942], ["I", "2i", 0.226, 0.9124, 0.4392], ["Cl", "2i", 0.4481, 0.6692, 0.9981]], "relaxed_in": "r²SCAN+rVV10", "before_relaxation": {"source": "a measured one from the Crystallography Open Database", "space_group": "P-1", "cell": {"a": 8.392, "b": 10.039, "c": 10.211, "alpha": 111.27, "beta": 96.66, "gamma": 95.9}, "sites": [["C", "2i", 0.004, 0.2733, 0.4481], ["C", "2i", 0.0114, 0.6932, 0.6772], ["C", "2i", 0.1022, 0.404, 0.2857], ["C", "2i", 0.136, 0.3204, 0.5704], ["C", "2i", 0.1396, 0.8128, 0.5659], ["C", "2i", 0.1713, 0.4829, 0.1078], ["C", "2i", 0.2334, 0.1227, 0.8615], ["C", "2i", 0.3192, 0.9171, 0.1113], ["C", "2i", 0.3227, 0.0593, 0.1935], ["C", "2i", 0.3853, 0.0596, 0.8404], ["C", "2i", 0.3852, 0.917, 0.7601], ["C", "2i", 0.4198, 0.3698, 0.6393], ["C", "2i", 0.4578, 0.8568, 0.0947], ["C", "2i", 0.4741, 0.1487, 0.2584], ["H", "2i", 0.1384, 0.5762, 0.1473], ["H", "2i", 0.1417, 0.0494, 0.8095], ["H", "2i", 0.1556, 0.451, 0.0058], ["H", "2i", 0.2196, 0.8596, 0.0653], ["H", "2i", 0.2258, 0.1592, 0.9611], ["H", "2i", 0.2265, 0.0971, 0.2067], ["H", "2i", 0.2346, 0.2003, 0.8277], ["H", "2i", 0.2839, 0.4894, 0.1436], ["H", "2i", 0.3981, 0.4522, 0.7157], ["H", "2i", 0.4415, 0.2954, 0.674], ["H", "2i", 0.4806, 0.2471, 0.3113], ["H", "2i", 0.4874, 0.6021, 0.3971], ["O", "2i", 0.0749, 0.3808, 0.1477], ["O", "2i", 0.1173, 0.3519, 0.692], ["O", "2i", 0.2068, 0.4966, 0.3735], ["O", "2i", 0.281, 0.3159, 0.5273], ["N", "2i", 0.1515, 0.7552, 0.7609], ["N", "2i", 0.2324, 0.8281, 0.6922], ["I", "2i", 0.2229, 0.9121, 0.4374], ["Cl", "2i", 0.4455, 0.675, 0.9939]]}}, "values": {"formation_energy_eV_per_atom": -0.207, "energy_above_hull_meV_per_atom": 316, "cohesive_energy_eV_per_atom": 4.9, "band_gap_eV": 3.9, "gap_is_direct": true, "least_direct_gap_eV": 3.9, "density_g_per_cm3": 1.95, "volume_Å3_per_atom": 10.91, "magnetic_order": "none", "formation_energy_with_spin_orbit_eV_per_atom": -0.207, "band_gap_with_spin_orbit_eV": 3.85, "least_direct_gap_with_spin_orbit_eV": 3.86, "covalent_groups_of_non_metals_per_formula_unit": {"C14H12ClIN2O4": 1}, "dimensions_of_bonding": 0, "is_polar": false, "nearest_neighbours_Å": {"C–H": 1.08, "C–O": 1.21, "C–N": 1.33, "N–N": 1.34, "C–C": 1.39, "C–Cl": 1.73, "C–I": 2.06}, "neighbours": {"C1 and C10": "3 C at 1.39 to 1.49 Å", "C2 and C11": "1 N at 1.33 to 1.43 Å and 2 C at 1.39 to 1.48 Å", "C3 and C4": "2 O at 1.21 to 1.34 Å and 1 C at 1.47 to 1.48 Å", "C5": "1 N at 1.36 Å, 1 C at 1.39 Å (N–C–C 107°) and 1 I at 2.06 Å", "C6 and C12": "3 H at 1.09 Å and 1 O at 1.44 Å", "C7": "3 H at 1.09 Å and 1 C at 1.49 Å", "C8, C9 and C14": "1 H at 1.08 Å and 2 C at 1.39 Å (C–C–C 119 to 120°)", "C13": "2 C at 1.39 and 1.40 Å (123° apart) and 1 Cl at 1.73 Å", "H1, H2, H3, H4, H5, H6, H7, H8, H9, H10, H11 and H12": "1 C at 1.08 to 1.09 Å", "O1 and O4": "2 C at 1.33 to 1.44 Å (114 to 115° apart)", "O2 and O3": "1 C at 1.21 Å", "N1": "1 C at 1.33 Å and 1 N at 1.34 Å (C–N–N 105°)", "N2": "1 N at 1.34 Å and 2 C at 1.36 and 1.43 Å", "I": "1 C at 2.06 Å", "Cl": "1 C at 1.73 Å"}, "lowest_mixture_of_other_formulas": [{"formula": "C", "share_of_atoms": 0.382}, {"formula": "H2O", "space_group": "R-3", "share_of_atoms": 0.176, "formation_energy_eV_per_atom": -1.067, "structure_is_from": "the Materials Project"}, {"formula": "NH4Cl", "space_group": "P-43m", "share_of_atoms": 0.176, "formation_energy_eV_per_atom": -0.706, "structure_is_from": "the Materials Project"}, {"formula": "NH4I", "space_group": "P4/nmm", "share_of_atoms": 0.176, "formation_energy_eV_per_atom": -0.499, "structure_is_from": "the Materials Project"}, {"formula": "CO2", "space_group": "Pa-3", "share_of_atoms": 0.088, "formation_energy_eV_per_atom": -1.384, "structure_is_from": "the Materials Project"}], "energy_above_that_mixture_meV_per_atom": 316}, "measured": ["Measured at 200 K: a = 8.392 Å, b = 10.039 Å, c = 10.211 Å, α = 111.27°, β = 96.66° and γ = 95.90° (Popa et al., CrystEngComm, 2019; COD 7234732). The relaxed volume is 5.6% smaller. In the measured cell, the relaxed fractional coordinates put every atom but H within 0.15 Å of its measured place, and every H within 0.34 Å. A measured place of H is often rough, above all where it was found with X-rays, which hardly see H and put it too near the atom that it is bonded to."], "notes_on_the_results": {"notes": ["DFT reaches this structure both by itself and after a learned potential has taken the relaxation's first steps. No distortion of lower symmetry was looked for, except any that an order of spins or orbitals brings, so the crystal may be unstable against one.", "Its volume ends 6% smaller than in the measured structure from which it began. The calculation leaves out thermal and zero-point expansion.", "The strongest bonds, judged by their lengths, form separate C₁₄H₁₂O₄N₂ICl groups, and the shortest contact between those is H–O at 2.30 Å. Between atoms other than H it is C–O at 2.98 Å.", "No moments survive from a start with parallel spins.", "The band gap is direct, at the zone-boundary point k = (0, 0.5, 0). Here k is in the reciprocal axes of the conventional cell."]}, "run_times": {"relaxation_and_ground_state": ["The learned potential PET-MAD, first guess at the structure, which DFT may not use (68 atoms): 33 s on 4 vCPUs (Intel Xeon).", "r²SCAN+rVV10 single point, 3 runs (68 atoms): from 17 s (18 k-points, spin-polarised) to 24 s (12 k-points) on 16 vCPUs, summing to 59 s.", "r²SCAN+rVV10 relaxation, 3 runs (68 atoms): from 63 s (18 k-points, 15 steps) to 68 s (60 k-points, 2 steps) on 16 vCPUs (Intel Xeon), summing to 3.3 min.", "r²SCAN+rVV10 single point with band energies, 2 runs (68 atoms, 18 k-points): 18 s (bands at 30 k-points) and 52 s (bands at 68 k-points) on 16 vCPUs.", "r²SCAN+rVV10+SOC single point with band energies (68 atoms, 12 k-points, bands at 11 k-points): 56 s on 16 vCPUs (Intel Xeon).", "Together these used 1.7 vCPU-hours."]}}